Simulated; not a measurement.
{"formula": "CsEr3Se5", "space_group": "Pnma", "property": "electric field gradients and quadrupole couplings", "method": {"name": "r²SCAN+rVV10", "program": "our DFT code", "known_error": "In our tests on 74 crystals, 83 quadrupole couplings of various elements lay typically 10% from the measured ones, and within 25% four times in five, though small ones can be far off."}, "notes": ["The gradients are for atoms at rest. Vzz is the tensor's principal value of largest size. A coupling is the size of eQVzz/h, for the isotope's tabulated quadrupole moment Q (Stone, IAEA, INDC(NDS)-0833, 2021). A site's number counts its element's sites in the structure's order.", "Any hyperfine field from the 4f moments of Er is left out.", "The remaining notes are on the crystal's structure and ground state.", "Er is calculated as trivalent, with its 4f electrons held in the core, so their moment and levels are left out. Its PAW file is pslibrary's, regenerated with an added f projector that was set by agreement with VASP.", "The gap in r²SCAN+rVV10 is typically 20 to 30% too narrow, by our tests."], "caution": "Some of these results are doubtful; see the notes after them.", "structure": {"cell": {"a": 22.037, "b": 4.072, "c": 12.056}, "sites": [["Cs", "4c", 0.0888, 0.25, 0.1399], ["Er", "4c", 0.1761, 0.25, 0.7971], ["Er", "4c", 0.1963, 0.25, 0.4528], ["Er", "4c", 0.446, 0.25, 0.1098], ["Se", "4c", 0.0488, 0.25, 0.7702], ["Se", "4c", 0.0682, 0.25, 0.4459], ["Se", "4c", 0.303, 0.25, 0.7985], ["Se", "4c", 0.3163, 0.25, 0.124], ["Se", "4c", 0.3228, 0.25, 0.4524]], "relaxed_in": "r²SCAN+rVV10", "starting_structure": "a calculated one from the Materials Project"}, "values": {"sites": {"Cs": {"Vzz_1e21_V_per_m2": -7.26, "asymmetry": 0.87, "Vzz_axis": "at 35° to its shortest bond (to Se)", "isotope": "133Cs", "quadrupole_coupling_size_MHz": 0.602, "highest_NQR_line_MHz": 0.119}, "Er1": {"Vzz_1e21_V_per_m2": null}, "Er2": {"Vzz_1e21_V_per_m2": null}, "Er3": {"Vzz_1e21_V_per_m2": null}, "Se1": {"Vzz_1e21_V_per_m2": 2.58, "asymmetry": 0.19}, "Se2": {"Vzz_1e21_V_per_m2": 1.25, "asymmetry": 0.69}, "Se3": {"Vzz_1e21_V_per_m2": 1.11, "asymmetry": 0.1}, "Se4": {"Vzz_1e21_V_per_m2": -4.51, "asymmetry": 0.96}, "Se5": {"Vzz_1e21_V_per_m2": 0.79, "asymmetry": 0.02}}}, "ground_state": {"method": "r²SCAN+rVV10", "program": "our DFT code", "energy_above_hull_meV_per_atom": 0, "magnetic_order_without_4f_moments": "none"}, "notes_on_the_results": {"notes": ["In 10²¹ V/m², Vzz comes out as −7.12 (asymmetry 0.53) at Er1, +3.85 (asymmetry 0.49) at Er2 and +3.81 (asymmetry 0.15) at Er3. That isn't given as a value, since the 4f electrons are frozen as a round shell, which leaves out their own gradient.", "Where the asymmetry is near 1, Vzz's sign and axis say little."]}, "run_times": {"this_property": ["Our DFT code, r²SCAN+rVV10 single point with electric field gradients (36 atoms, 42 k-points): 58 s on 16 vCPUs (AMD EPYC)."]}}